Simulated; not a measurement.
{"formula": "V5Si", "space_group": "Cmmm", "property": "orbital make-up of the electronic states", "method": {"name": "r²SCAN, with Löwdin's projections of the states", "program": "our DFT code", "known_error": "In our tests on 61 crystals, our DFT code and VASP agreed within 0.05 eV on a centre and 1 point on a share nine times in ten, but another choice of orbitals often changes a share by 10 to 60% of itself, and typically moves a centre by 0.1 eV, or by 0.3 for an early metal's d and 0.7 for a metal's p."}, "notes": ["Our DFT code projects the states on free atoms' orbitals, made orthogonal by Löwdin's method, and our own script averages over energy, so counts and shares are approximate.", "A shell's centre is the mean energy of the middle 80% of its filled states, over all its element's atoms, and its marks are the means around their 10% and 90% points. Its count includes its share of the bonds, so a formally empty shell has one too.", "Energies are from the Fermi level, and states are counted down to −17 eV. A shell may have gaps between its marks, so its centre is a mean and needn't be a level. Weight in a distant band can pull a mark far out, and the centre too.", "Densities of states are of both spins, and are converged to about 5%, except beside narrow peaks and in dips. Those at the Fermi level are averaged over about 0.1 eV, so beside a steep edge they take in its tail.", "The rest of the states lies in shells that aren't named, such as most elements' outer s, or in no orbital, as between the atoms. Most metals' empty p shells aren't projected on, so their neighbours' counts and shares take in part of that weight."], "caution": "The crystal's structure or ground state is in some doubt; see the notes after the results.", "values": {"filled_shells": {"V 3d": {"electrons_per_atom": 4.0, "centre_eV": -1.49, "lower_mark_eV": -3.4, "upper_mark_eV": -0.3}, "Si 3p": {"electrons_per_atom": 3.2, "centre_eV": -3.68, "lower_mark_eV": -5.7, "upper_mark_eV": -1.1}}, "states_at_the_fermi_level_per_eV_per_atom": 0.79, "mean_states_per_eV_per_atom_in_ranges_from_the_fermi_level": {"−1.5 to 0 eV": 1.4, "−0.3 to 0 eV": 1.13, "0 to 0.3 eV": 0.6, "0 to 1.5 eV": 0.78}, "shares_at_the_fermi_level_percent": {"V 3d": 86, "Si 3p": 3, "the rest": 11}, "states_at_the_fermi_level_per_eV_per_atom_of_its_element": {"V 3d": 0.81, "Si 3p": 0.13}}, "structure": {"cell": {"a": 4.076, "b": 12.319, "c": 3.12}, "sites": [["V", "2a", 0, 0, 0], ["V", "4i", 0, 0.3305, 0], ["V", "4j", 0, 0.1595, 0.5], ["Si", "2c", 0.5, 0, 0.5]], "relaxed_in": "r²SCAN", "starting_structure": "a calculated one from the Alexandria database"}, "ground_state": {"method": "r²SCAN", "program": "our DFT code", "energy_above_hull_meV_per_atom": 69, "magnetic_order": "antiferromagnetic", "kind_of_order_is_decided_in_this_method": false}, "notes_on_the_results": {"notes": ["Within 1.5 eV of the Fermi level the density of states, per eV and atom and averaged over about 0.1 eV, is highest (1.93) at −0.85 eV. It stays above half of that from −1.78 to −0.08 eV, which reaches beyond those 1.5 eV. Within 1.5 eV of the Fermi level it is lowest (0.50) at the upper end of that range.", "The remaining notes are on the crystal's structure and ground state.", "The magnetic order is undecided, since the lowest states are too close to rank with confidence. Only some starts reach its moments, and DFT often gives such a metal moments that the real one lacks, so this one's may not be real."]}, "run_times": {"this_property": ["Our DFT code, r²SCAN single point with density of states (12 atoms, 9×9×9 k-mesh, 17×17×17 k-mesh for the density of states, spin-polarised): 67 s on 16 vCPUs (AMD EPYC)."]}}